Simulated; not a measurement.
{"formula": "CsH2PO4", "space_group": "P2_1/m", "property": "sound speeds, the Debye temperature, and rough estimates of the thermal conductivity", "method": {"name": "Christoffel's equation for sound, starting from the crystal as relaxed in revPBE+D3", "program": "dft", "run_in": "revPBE+D3", "by_quantity": ["Debye temperature, longitudinal speed of sound, transverse speed of sound: revPBE+D3, from the elastic constants"], "in_general": "The elastic constants, from strained cells in the ground state's own method, give the speeds and the Debye temperature. Cahill's model gives the conductivity of a glass, and Slack's formula a rough one for the crystal, with no scattering calculated and the anharmonicity guessed from Poisson's ratio. In our test on 51 measured crystals, with r²SCAN's elastic constants, Slack's was typically off by a factor of 2.6, either way. The ground state's own program gives the stresses. Our own scripts fit the elastic constants to them, and apply the published formulas.", "caveats": ["In the real crystal, the H of each of the shortest hydrogen bonds lies in one of two places at random. Here it lies midway between them."]}, "caution": "Some of these results are doubtful; see the notes after them.", "structure": {"cell": {"a": 4.953, "b": 6.447, "c": 7.888, "beta": 107.31}, "sites": [["Cs", "2e", 0.4681, 0.25, 0.7358], ["H", "2a", 0, 0, 0], ["H", "2e", 0.6737, 0.25, 0.3508], ["P", "2e", 0.0255, 0.25, 0.2316], ["O", "2e", 0.3436, 0.25, 0.3157], ["O", "2e", 0.8871, 0.25, 0.3914], ["O", "4f", 0.0892, 0.5509, 0.8798]], "relaxed_in": "revPBE+D3", "starting_structure": "a calculated one from the Materials Project"}, "values": {"longitudinal_sound_speed_of_a_polycrystal_in_km/s": 3.2, "shear_sound_speed_of_a_polycrystal_in_km/s": 1.67, "Debye_mean_of_the_sound_speeds_in_km/s": 1.77, "highest_sound_speed_in_any_direction_in_km/s": 4.76, "lowest_sound_speed_in_any_direction_in_km/s": 1.09, "acoustic_impedance_of_a_polycrystal_in_MRayl": 10.2, "Debye_temperature_from_the_elastic_constants_in_K": 213, "least_lattice_thermal_conductivity_at_300_K_by_Cahill's_model_in_W/(m_K)": 0.57, "lattice_thermal_conductivity_at_300_K_by_Slack's_formula_in_W/(m_K)": 0.3}, "notes_on_the_results": {"notes": ["Sound, from the elastic constants by the DFT code's revPBE+D3: in a polycrystal 3.20 km/s lengthwise and 1.67 in shear, from a bulk modulus of 20.7 GPa, a shear modulus of 8.8 GPa and a density of 3.17 g/cm³. Its acoustic impedance is 10.2 MRayl.", "The three waves' speeds in km/s are 4.75, 1.40 and 1.28 along a; 3.05, 1.82 and 1.09 along b; 3.03, 1.75 and 1.74 along c. Over all directions they range from 1.09 to 4.76.", "Debye temperature: 213 K, from a mean speed of 1.77 km/s, which is over the single crystal's directions and weights the slowest waves most.", "Cahill's model gives 0.57 W/(m K) at 300 K for the conductivity that its lattice would have as a glass, which is roughly the least that it could have.", "Slack's formula gives 0.32 W/(m K) at 300 K, for 16 atoms in the primitive cell and a Grüneisen parameter of 1.86, which is only guessed from Poisson's ratio, 0.31. No scattering of phonons was calculated. That is under the value for a glass, so one of the two estimates has failed here."]}, "run_times": {"this_calculation": ["revPBE+D3 relaxation in a fixed cell for the elastic constants, 9 runs (16 atoms, 72 k-points): from 6 s (6 steps) to 38 s (8 steps) on 16 vCPUs, summing to 2.0 min."]}}